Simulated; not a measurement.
{"formula": "PdCrSe4", "space_group": "C2/m", "property": "relaxed structure and formation energy", "method": {"name": "r²SCAN+rVV10", "program": "dft", "known_error": "On layered crystals in our tests, it missed measured formation enthalpies by 0.08 eV per atom and volumes by 1.9% on average. Its competing phases and elements may have used any of our builds. Put on one zero, their energies agreed within 0.13 meV per atom in nine of ten, but about one magnetic run in fifty ended in another state."}, "notes": ["A learned potential took the relaxation's first steps, and DFT finished it. No distortion of lower symmetry was looked for, except any that an order of spins or orbitals brings, so the crystal may be unstable against one.", "The hull is built from a list of measured and predicted phases of these elements, in the same method. Most of those were relaxed by a learned potential and then loosely by DFT, which in a few left the potential's cell as it was.", "In our tests the cohesive energies of 22 transition metals missed by 0.4 eV per atom on average, and a compound carries its elements' errors in proportion.", "The states at the Fermi level are averaged over about 0.1 eV.", "A label such as Se1 counts that element's sites, in the structure's order.", "Our list of phases has no other structure of this formula, so none was compared.", "Without a U, r²SCAN+rVV10 can turn an insulating sulfide or selenide with moments into a metal, as r²SCAN did GaV₄S₈ in our tests, though most such metals had no gap in HSE06 either.", "r²SCAN+rVV10 can give a metal moments that are too large, or that the real one lacks, and can choose the wrong order."], "values": {"formation_energy_eV_per_atom": -0.475, "energy_above_hull_meV_per_atom": 34, "cohesive_energy_eV_per_atom": 3.64, "band_gap_eV": 0.0, "states_at_fermi_level_per_eV_per_atom": 0.4, "unenhanced_sommerfeld_coefficient_mJ_per_K2_per_mol_of_atoms": 0.94, "density_g_per_cm3": 6.46, "volume_Å3_per_atom": 20.32, "magnetic_order": "antiferromagnetic", "kind_of_order_is_decided_in_this_method": true, "net_moment_μB_per_formula_unit": 0.0, "dimensions_of_bonding": 2, "is_polar": false, "nearest_neighbours_Å": {"Cr–Se": 2.49, "Pd–Se": 2.51}, "neighbours": {"Pd": "6 Se (4 at 2.51 and 2 at 2.52 Å) [PdSe₆ octahedron, angles 86 to 94°]", "Cr": "6 Se (4 at 2.49 and 2 at 2.50 Å) [CrSe₆ octahedron, angles 86 to 94°]", "Se1": "2 Cr at 2.49 Å and 1 Pd at 2.52 Å", "Se2": "1 Cr at 2.50 Å and 2 Pd at 2.51 Å"}, "shortest_distances_of_other_pairs_Å": {"Pd–Cr": 3.65, "Pd–Pd": 3.66, "Cr–Cr": 3.66}, "lowest_mixture_of_other_formulas": [{"formula": "PdSe2", "space_group": "P-3m1", "share_of_atoms": 0.5, "formation_energy_eV_per_atom": -0.323, "structure_is_by_analogy": true}, {"formula": "Cr2Se3", "space_group": "R-3", "share_of_atoms": 0.417, "formation_energy_eV_per_atom": -0.834, "structure_is_from": "the Materials Project"}, {"formula": "Se", "share_of_atoms": 0.083}], "energy_above_that_mixture_meV_per_atom": 34}, "structure": {"cell": {"a": 12.227, "b": 3.658, "c": 6.319, "beta": 120.37}, "sites": [["Pd", "2a", 0, 0, 0], ["Cr", "2d", 0, 0.5, 0.5], ["Se", "4i", 0.1275, 0, 0.4612], ["Se", "4i", 0.371, 0, 0.042]], "relaxed_in": "r²SCAN+rVV10", "before_relaxation": {"source": "a calculated one from the Alexandria database", "space_group": "C2/m", "cell": {"a": 12.411, "b": 3.676, "c": 6.353, "beta": 119.82}, "sites": [["Pd", "2a", 0, 0, 0], ["Cr", "2d", 0, 0.5, 0.5], ["Se", "4i", 0.1262, 0, 0.4614], ["Se", "4i", 0.3717, 0, 0.047]]}}, "notes_on_the_results": {"notes": ["Through its 6 Se, Pd shares edges with 2 Pd and 4 Cr. Through its 6 Se, Cr shares edges with 4 Pd and 2 Cr.", "The strongest bonds, judged by their lengths, form layers, and the shortest contact between those is Se–Se at 3.29 Å.", "The formation energy is relative to fcc Pd (ferromagnetic in r²SCAN+rVV10, unlike the real metal; the moments lower that metal by about 10 meV per Pd atom), antiferromagnetic bcc Cr and trigonal Se.", "The PdSe₂ in the mixture lies 9 meV per atom below a measured form, which is in space group Pbca (COD 1539273)."]}, "run_times": {"relaxation_and_ground_state": ["The learned potential PET-OMat, first guess at the structure, which DFT may not use (6 atoms): 9 s on 4 vCPUs (AMD EPYC).", "r²SCAN+rVV10 single point, 2 runs (6 atoms): 13 s (384 k-points, light settings) and 14 s (80 k-points, spin-polarised) on 4 vCPUs (AMD EPYC).", "r²SCAN+rVV10 single point, 9 runs (spin-polarised, light settings): from 6 s (6 atoms, 480 k-points) to 33 s (24 atoms, 96 k-points) on 16 vCPUs, summing to 2.7 min.", "r²SCAN+rVV10 relaxation, 4 runs (spin-polarised): from 25 s (6 atoms, 288 k-points, 9 steps) to 49 s (12 atoms, 384 k-points, 5 steps) on 16 vCPUs (AMD EPYC), summing to 2.3 min.", "r²SCAN+rVV10 single point with band energies (12 atoms, 384 k-points, bands at 282 k-points, spin-polarised): 63 s on 16 vCPUs (AMD EPYC).", "Together these used 98 vCPU-minutes."]}}